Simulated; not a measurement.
{"formula": "La4Y5", "space_group": "I4/mmm", "property": "Bader charges", "method": {"name": "r²SCAN, with Bader's analysis of the density", "program": "our DFT code", "known_error": "In our tests on over 100 crystals, our DFT code's and VASP's mean charges of an element differed by 0.01 e in the median, and by about 0.3 e at most, in perchlorates, where our DFT code's match a calculation with all the electrons."}, "notes": ["Sites are numbered by element in the order of the structure's list, and are given only where an element's atoms differ by 0.05 e or more.", "A Bader charge is not an oxidation state: in a salt it's usually smaller, and in an alloy it also counts how the atoms share the space.", "Our own script averages the atoms' charges, and gives any maximum of the density on a bond between two like atoms of a non-metal or metalloid to those atoms.", "The remaining notes are on the crystal's structure and ground state.", "r²SCAN can give a metal moments that are too large, or that the real one lacks, and can choose the wrong order."], "caution": "Some of these results are doubtful; see the notes after them.", "structure": {"cell": {"a": 11.035, "c": 5.288}, "sites": [["La", "8i", 0.3338, 0, 0], ["Y", "2a", 0, 0, 0], ["Y", "8h", 0.3326, 0.3326, 0]], "relaxed_in": "r²SCAN", "starting_structure": "a calculated one from the Alexandria database"}, "values": {"mean_charges_e": null}, "ground_state": {"method": "r²SCAN", "program": "our DFT code", "energy_above_hull_meV_per_atom": 39, "magnetic_order": "ferromagnetic"}, "notes_on_the_results": {"notes": ["A run for this analysis departs from the ground state's: the energy differs by over 25 meV per atom and a moment differs by 0.60 μB. So one of the two isn't converged, or they are in different states. For that reason its figures, which follow, don't count as the crystal's values.", "Bader charges, in e, as each element's mean: La −0.06 and Y +0.05.", "Where an element's atoms differ, their charges by site are: Y1 +0.11 and Y2 −0.06 to +0.12.", "The atoms' regions have mean volumes, in Å³, of: La 37.5 and Y 34.4.", "The remaining notes are on the crystal's structure and ground state.", "In its magnetic order, a distortion strains the crystal by up to 1.3% and shifts atoms by up to 0.02 Å, which is averaged out in the structure that is given."]}, "run_times": {"this_property": ["Our DFT code, r²SCAN single point with Bader charges, 2 runs (9 atoms, 320 k-points, spin-polarised): 1.9 to 2.4 min each on 16 vCPUs (Intel Xeon)."]}}